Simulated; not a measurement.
{"formula": "OsS2", "space_group": "Pa-3", "property": "an error bar on a formation energy", "method": {"name": "BEEF-vdW's ensemble, starting from the crystal as relaxed in r²SCAN", "program": "VASP 6.6.1", "settings": {"compare": "elements"}, "run_in": "BEEF-vdW", "as_run": ["Energies in BEEF-vdW, by VASP. Each spread is one standard deviation over its ensemble of functionals, with the structures and densities held.", "The crystal was relaxed again in BEEF-vdW, without spin, as its ground state had no moments, and its volume grew by 2.4%."], "by_quantity": ["formation energy: BEEF-vdW, with its ensemble's spread"], "in_general": "The crystal, its elements and competing phases are relaxed in BEEF-vdW, a trained functional with an ensemble of variants (Wellendorff et al., 2012). Of our 124 nonmagnetic compounds, 65% had a measured enthalpy within one spread. BEEF-vdW's formation enthalpies were 0.18 eV per atom too shallow for insulators, 0.12 for carbides, nitrides and borides, and about right for intermetallics. The spread misses errors that all variants share, as in NiO. VASP gives the energies, their parts, forces and stresses, and ASE makes the ensemble's members from the parts. Our own scripts step the structures to their minima, take differences between phases, and work out the members' spread and shares."}, "notes": ["Energies in BEEF-vdW, by VASP. Each spread is one standard deviation over its ensemble of functionals, with the structures and densities held.", "It wasn't set against any competing phase."], "structure": {"cell": {"a": 5.638}, "sites": [["Os", "4a", 0, 0, 0], ["S", "8c", 0.385, 0.385, 0.385]], "relaxed_in": "r²SCAN", "starting_structure": "a measured one from the Crystallography Open Database"}, "values": {"formation_energy_in_BEEF-vdW_in_eV_per_atom": -0.301, "spread_of_the_formation_energy_over_BEEF-vdW's_ensemble_in_eV_per_atom": 0.14}, "notes_on_the_results": {"notes": ["The crystal was relaxed again in BEEF-vdW, without spin, as its ground state had no moments, and its volume grew by 2.4%.", "Formation energy: −0.301 eV per atom, with a spread of 0.140, from hcp Os (space group P6_3/mmc) and orthorhombic S₈ (space group Fddd)."], "on_the_method": {"uncertainty_of_the_calculation": {"formation energy": "0.14 eV per atom"}}}, "run_times": {"this_calculation": ["VASP, BEEF-vdW single point, 2 runs (12 atoms): 23 s (32 k-points, light settings) and 42 s (250 k-points) on 16 vCPUs (AMD EPYC).", "The learned potential PET-OMat, finite-difference Hessian to precondition DFT's relaxation (12 atoms): 8 s on 4 vCPUs (AMD EPYC).", "VASP, BEEF-vdW relaxation (12 atoms, 108 k-points, 3 steps): 74 s on 16 vCPUs (AMD EPYC).", "VASP, BEEF-vdW single point with its error ensemble, 2 runs: 30 s (2 atoms, 4,332 k-points) and 63 s (12 atoms, 250 k-points) on 16 vCPUs.", "VASP, BEEF-vdW single point with its error ensemble (32 atoms, 32 k-points): 2.8 min on 32 vCPUs (AMD EPYC).", "Together these used 2.5 vCPU-hours."]}}